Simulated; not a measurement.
{"formula": "NaBiHgF6", "space_group": "P3", "property": "refractive index and optical absorption", "method": {"name": "r²SCAN by independent particles, moved to HSE06's gap, without excitons, local fields, phonons or spin–orbit coupling", "program": "dft", "known_error": "In our tests on 54 crystals with direct gaps over 1.2 eV, it missed the refractive index measured below the gap by 3% on average, while Abbe numbers were about a quarter too high, and absorption near the edge was often only half the measured."}, "notes": ["The onsets rest on HSE06's gap, which is too narrow in such halides, and leave out excitons, which lower a real edge and so take back part of that error. In our tests on five, that gap lay from 1.5 eV under the measured edge of absorption to 0.3 above it."], "caution": "Some of these results are doubtful; see the notes after them.", "structure": {"cell": {"a": 6.052, "c": 3.697}, "sites": [["Na", "1a", 0, 0, 0], ["Bi", "1b", "1/3", "2/3", 0.307], ["Hg", "1c", "2/3", "1/3", 0.7861], ["F", "3d", 0.0869, 0.393, 0.7943], ["F", "3d", 0.3765, 0.3016, 0.2894]], "relaxed_in": "r²SCAN", "starting_structure": "a calculated one, made by putting other elements into a structure from the Materials Project or the Crystallography Open Database and relaxing it with the learned potential PET-OMat"}, "values": {"refractive_index_at_long_wavelengths": 1.74, "electronic_permittivity": 3.02, "refractive_index_at_589_nm": 1.77, "refractive_index_at_589_nm_by_polarisation": {"across c": 1.76, "along c": 1.77}, "birefringence_at_long_wavelengths": 0.007, "birefringence_at_589_nm": 0.006, "abbe_number": 40, "onset_of_direct_absorption_at_1_per_μm_eV": 5.34, "onset_above_band_gap_eV": 0.61, "onset_of_direct_absorption_at_10_per_μm_eV": 5.34, "direct_absorption_at_589_nm_per_μm": 0, "efficiency_of_an_ideal_solar_cell_0.5_μm_thick_by_direct_absorption_percent": 0.0}, "ground_state": {"method": "r²SCAN", "program": "dft", "energy_above_hull_meV_per_atom": 0, "magnetic_order": "none"}, "notes_on_the_results": {"notes": ["Every transition is moved up by 1.12 eV, which makes the least direct gap 5.34 eV, as in HSE06. The band gap in HSE06 is 4.73 eV, and without phonons nothing is absorbed between the two.", "The transition across r²SCAN's least direct gap, at M, is allowed: its Kane energy 2|p|²/m is 1.16 eV, as a mean over polarisations (1.7 across c and 0.00 along c).", "The polarisations' onsets lie close together: their spread, from where one reaches 1 per μm to where all do, is 0.08 eV.", "Up to 12 eV, the mean ε₂, smoothed by 0.1 eV, has 5 peaks, of which the lowest in energy and the most prominent are 1.7 at 5.5 eV, 4.2 at 8.1 eV, 5.1 at 8.8 eV and 3.4 at 9.7 eV.", "Spin–orbit coupling, which is left out, narrows the least direct gap by 0.29 eV, and may move the onsets by as much.", "The remaining notes are on the crystal's structure and ground state.", "Spin–orbit coupling narrows the gap in r²SCAN little, if at all. In our tests on such compounds of Pb, Bi or Po, that gap was typically 20 to 30% narrower than HSE06's, which may itself be too wide."]}, "run_times": {"this_property": ["HSE06 single point with band energies (9 atoms, 36 k-points, bands at 2 k-points): 11 s on 16 vCPUs (AMD EPYC).", "r²SCAN single point with independent-particle optics (9 atoms, 162 k-points, 70 bands, k·p interpolation between the k-points): 46 s on 4 vCPUs (Intel Xeon).", "r²SCAN single point with independent-particle optics (9 atoms, 162 k-points, 1 k-point for the optics, 16 empty bands): 18 s on 4 vCPUs (Intel Xeon).", "Together these used 7.2 vCPU-minutes."]}}